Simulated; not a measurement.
{"formula": "Zn2VO4", "space_group": "C2/m", "property": "a calculation that gave no result", "of": {"calculation": "magnetocrystalline anisotropy", "settings": {"functional": "r2SCAN", "self-consistent": false}}, "method": {"name": "magnetocrystalline anisotropy, for the crystal as relaxed in r²SCAN+U (U = 1 eV on V)", "program": "dft"}, "notes": ["The remaining notes are on the crystal's structure and ground state.", "r²SCAN+U can choose the wrong magnetic order, or give one to a crystal that really has none.", "A U can give moments to a compound with one d electron that really has none, as it does the metal SrVO₃, and VO₂, whose ions really pair."], "caution": "The crystal's structure or ground state is in some doubt; see the notes after the results.", "structure": {"cell": {"a": 10.351, "b": 3.064, "c": 5.082, "beta": 114.78}, "sites": [["Zn", "4i", 0.3168, 0, 0.3391], ["V", "2a", 0, 0, 0], ["O", "4i", 0.1265, 0, 0.3917], ["O", "4i", 0.3902, 0, 0.0557]], "relaxed_in": "r²SCAN+U (U = 1 eV on V)", "starting_structure": "a calculated one from the Alexandria database"}, "ground_state": {"method": "r²SCAN+U", "program": "dft", "energy_above_hull_meV_per_atom": 73, "magnetic_order": "ferromagnetic"}, "notes_on_the_results": {"notes": ["The anisotropy is not settled, since second variation couldn't be solved, and self-consistent runs alone aren't made for an order of so low a symmetry. The finest k-mesh has 225 points, with a smearing of 0.05 eV.", "The remaining notes are on the crystal's structure and ground state.", "The crystal's relaxation moved far from the starting structure.", "Another structure of this formula, one from the Materials Project in space group Imma, lies 52 meV per atom below the crystal."]}, "run_times": {"this_calculation": ["r²SCAN single point with force-theorem magnetic anisotropy, stopped by an error (7 atoms, 135 k-points, spin-polarised): 11 s on 16 vCPUs (AMD EPYC).", "r²SCAN single point, 2 runs (7 atoms, spin-polarised): 11 s (135 k-points) and 21 s (225 k-points) on 4 vCPUs (AMD EPYC).", "pymatgen, Ewald sums of magnetic dipoles: 1 s on 4 vCPUs (Intel Xeon).", "Together these used 5.1 vCPU-minutes."]}}